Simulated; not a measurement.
{"formula": "Mg2Mo3O8", "space_group": "P6_3mc", "property": "point defect", "of": {"defect": "Mo on Mg's site", "site": ["Mg", "2b", "1/3", "2/3", 0.3947]}, "method": {"name": "HSE06 supercell at one k-point, with the atoms held where r²SCAN left them after a search in PBEsol, and corrected for its size", "program": "VASP 6.6.1, with our DFT code for the band gap and the permittivities, and pydefect 0.10.1 for the correction"}, "notes": ["VASP then ran HSE06 on four of the defect's structures and on the perfect cell, with the atoms held. Those are the states that were stable in r²SCAN or might become so, with any other spin that lay lowest in PBEsol but that neither of the two could hold, and the hybrid hasn't tested any other charge. The valence-band top is the perfect cell's highest level, moved by r²SCAN's step from its k-point to the true top, and the gap of 1.9 eV is HSE06's by our DFT code.", "Each charge's spin was chosen at a k-point that splits degenerate levels, and in PBEsol unless another came close there, so a higher one may be the true one. Only the nearest neighbours are listed, so longer bonds may be left out.", "The remaining notes are on the crystal's structure and ground state.", "A real form can lie above another if it is made at high pressure or temperature. DFT can also misrank two forms, as r²SCAN puts rutile above anatase, and hcp Co above bcc."], "caution": "Some of these results are doubtful; see the notes after them.", "values": {"host_band_gap_eV": 1.9, "stable_charges": [3, 2, 1, 0], "further_charges_may_be_stable": true, "transition_levels": [{"charges": "+3/+2", "above_valence_band_eV": 0.18, "below_conduction_band_eV": 1.72}, {"charges": "+2/+1", "above_valence_band_eV": 0.7, "below_conduction_band_eV": 1.2}, {"charges": "+1/0", "above_valence_band_eV": null, "below_conduction_band_eV": null}]}, "structure": {"cell": {"a": 5.752, "c": 10.338}, "sites": [["Mg", "2b", "1/3", "2/3", 0], ["Mg", "2b", "1/3", "2/3", 0.3947], ["Mo", "6c", 0.1826, 0.8174, 0.6799], ["O", "2a", 0, 0, 0.0836], ["O", "2b", "1/3", "2/3", 0.8172], ["O", "6c", 0.1688, 0.8312, 0.2729], ["O", "6c", 0.4836, 0.5164, 0.5492]], "relaxed_in": "r²SCAN", "starting_structure": "a calculated one from the Materials Project"}, "ground_state": {"method": "r²SCAN", "program": "our DFT code", "energy_above_hull_meV_per_atom": 59, "magnetic_order": "none"}, "notes_on_the_results": {"notes": ["Charges from +3 to 0 were calculated, in a supercell of 78 atoms whose images lie 10.0 Å apart. There, at one mean-value k-point, away from Γ, VASP relaxed 16 defect structures with PBEsol, and then, with r²SCAN, the best at each charge that the defect held. A relaxation stops, often at its first step in the second functional, once it is predicted to gain under 4 meV more in the first or 8 meV in the second, and that gain is counted. One that runs out of steps may have up to 50 meV left. The size correction (after Kumagai and Oba) uses a static permittivity of 7 to 21 by axis. Of two sites it is on the one that is lowest at a charge of +2, by 1.19 eV in PBEsol. Its other charges were started only there, and on another site its levels may differ.", "A carrier is widely spread in the hybrid. In so small a cell its exchange with itself and the size correction then make its level too deep, so that isn't settled.", "As the Fermi level rises through the gap, the defect's charge goes from +3 to +2, then +1, then 0. (+3/+2) lies 0.18 eV above the valence-band top and 1.72 eV below the conduction-band bottom. (+2/+1) lies 0.70 eV above the valence-band top and 1.20 eV below the conduction-band bottom. (+1/0) isn't settled, and came out 1.61 eV above the valence-band top and 0.29 eV below the conduction-band bottom. No negative state was found to be stable in the gap.", "Counting from the valence-band top, the study from r²SCAN's energies, in the same gap, has (+3/+2) at 0.42 eV; (+2/+1) at 0.70 eV; (+1/0) at 1.78 eV.", "At a charge of +2, with two unpaired electrons and 85% of the atoms' spin on one Mo, it has 6 O at 1.95 to 2.15 Å, where Mg had 6 O at 2.07 to 2.19 Å. At a charge of +1, with three unpaired electrons and 80% of the atoms' spin on one Mo, it has 6 O at 2.03 to 2.16 Å, where Mg had 6 O at 2.07 to 2.19 Å. At a charge of +3, with one unpaired electron and 78% of the atoms' spin on one Mo, it has 6 O at 1.85 to 2.10 Å, where Mg had 6 O at 2.07 to 2.19 Å. At a charge of 0, with two unpaired electrons and 67% of the atoms' spin on one Mo, it has 6 O at 2.01 to 2.17 Å, where Mg had 6 O at 2.07 to 2.19 Å.", "At a charge of +3, HSE06 leaves a force of 1.2 eV/Å, net of any in the perfect cell, on an atom, so that state might gain up to some tenths of an eV by relaxing. At a charge of 0 a carrier has a wide orbital, which in so small a cell gains up to 0.15 eV too much by exchange with itself, so it may be bound that much less.", "Where Mo has a partly filled d or f shell, its levels are less sure, since its structures and spins come from semilocal functionals, and a hybrid too can misplace such a shell. No run was made at a negative charge, since the search stops where PBEsol shows no level of the defect's own for more electrons, so such a state isn't ruled out. That near the valence-band top, and at so high a charge, (+3/+2) may not lie in the gap at all, given the error of the correction for the cell's size.", "In the study in r²SCAN, the last hole at a charge of +3 is bound hardly more deeply, if at all, than one that traps itself in the perfect crystal, which gains 0.42 eV with its self-interaction avoided. So it may belong or pass to the host, and that charge may not be stable.", "The remaining notes are on the crystal's structure and ground state.", "The crystal lies 59 meV per atom above another structure of this formula, one from our own calculations in space group P6_3mc too but with its atoms arranged differently.", "At its size, the gap in r²SCAN is typically 20 to 40% too narrow, by our tests, and can be under half the real one."], "on_the_method": {"known_error": "This sort of defect wasn't checked systematically, but donors' levels deeper than 0.1 eV were 0.3 eV from measured ones on average, and anion vacancies' 0.5 eV."}}, "run_times": {"this_property": ["Our DFT code, r²SCAN single point (26 atoms, 48 k-points): 7 s on 4 vCPUs (AMD EPYC).", "Our DFT code, HSE06 single point with band energies (26 atoms, 75 k-points, bands at 2 k-points): 2.0 min on 16 vCPUs (AMD EPYC).", "Our DFT code, r²SCAN single point with band energies (26 atoms, 75 k-points, bands at 4 k-points): 11 s on 4 vCPUs (AMD EPYC).", "Our DFT code, r²SCAN DFPT Γ-point phonons, permittivity and Born charges with their ground state (26 atoms, 108 k-points, further k-points of its own for the field's response): 1.9 min on 16 vCPUs (AMD EPYC).", "pydefect, finite-size charge corrections, 16 runs: 2 to 5 s each on 4 vCPUs (AMD EPYC), summing to 45 s.", "Its runs, timed or not, include those on the perfect crystal, and the semilocal search for the defect's structures."]}}